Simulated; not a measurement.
{"series": "Added Cl atoms in amorphous In–Ga–Zn oxide (In:Ga:Zn = 1:1:2)", "what_changes": "the site", "about": "These values are gathered from the members' own records, and the series may have further members that aren't given here. A pair of members is compared in the methods that have both. The methods disagree on it if two put it in opposite orders, each by more than any stated margin, and it's otherwise too close to tell if one is within that margin. Signs are counted likewise. A percentage is null where the mean size is within the margin. Agreement between methods doesn't show that they're right.", "quantities": [{"quantity": "the formation energy at charge −1, in eV", "methods_and_checks": ["Plane-wave PAW DFT in our DFT code, in periodic amorphous cells of about 72 metal atoms that a learned potential quenched and r²SCAN relaxed. r²SCAN found the structures, and the hybrids are single points there. DD-PBE0 has 1/ε∞ of exact exchange, and HISS is a double range-separated hybrid. Each site is an O that was chosen at random, apart from its cell's others. \"HSE06, relaxed\" is no single point, but has each structure converged again in HSE06. At each charge DFT relaxed starting structures about the site. Where a first round of those gave a form of the wanted sort, with an even number of electrons, a learned potential proposed more. The lowest form of that sort was taken, which needn't be the lowest in the cell. Where hops were searched, it then settled, step by step, into any lower minimum that it reaches with its charge kept, either over less than 0.2 eV or, if that minimum is no hop away, by a way no higher than its lowest hop. The film wasn't annealed about it. Only the ion Cl⁻ was searched, between the film's atoms or in the place of an O that it pushes out. The first starts lay within about 3.5 Å of the chosen O, and were followed wherever they relaxed to. A formation energy has the Fermi level at the same method's conduction edge, counts Cl from ½Cl₂ at rest, and has Kumagai and Oba's correction for a charge's images. A site that has no such form, as one that traps nothing, has no value. At 30 sites of ten such defects in three compositions, r²SCAN's search was repeated with up to twice the starts and other random shakes. Of their 55 forms, 51 kept their energy within 0.05 eV. The other four differed by 0.3 to 0.5 eV (20 to 35% of r²SCAN's mean gap), two each way, so a search can miss a lower form. In cells four times as large, relaxed again in r²SCAN at the lower cutoff and with no new search, 55 formation energies moved by 0.13 eV, and 39 levels by 0.12 (root mean squares; both about 9% of that gap). Those of charged added O, of two holes and of two trapped electrons moved by up to 0.5. At the same structures, 16 r²SCAN levels differed in VASP by 0.04 eV, and 47 formation energies by 0.08 (root mean squares; 3 and 6% of that gap). No energy or level of this defect in an amorphous film was compared with a measurement, so those and their trends with composition are unchecked. In crystals, the enthalpies of making ZnCl₂, GaCl₃ and InCl₃ from their metals' oxides and Cl₂, with O₂ given off, were compared with measured ones, at 298 K and with r²SCAN's harmonic modes. HSE06's were 0.06 eV off for each Cl (a root mean square; 25% of these small enthalpies), within our bar of 0.2 eV, r²SCAN's 28%, DD-PBE0's 24% and HISS's 9%. HSE06's changes between metals were off by 12% of the measured changes, within our bar of 50%. None has dispersion, which would lower these open crystals, so errors may cancel there. HSE06's gap of amorphous InGaZnO₄ is 21% under measured ones, and DD-PBE0's and HISS's are 8 to 9% over."], "members": [{"member": "cell 1, site 73", "note": "Its own metals are In2Ga.", "r²SCAN": -1.16, "HSE06": -0.98, "DD-PBE0": -1.42, "HISS": -1.37, "HSE06, relaxed": -1.01}, {"member": "cell 2, site 126", "note": "Its own metals are Zn2.", "r²SCAN": -1.05, "HSE06": -0.95, "DD-PBE0": -1.42, "HISS": -1.5, "HSE06, relaxed": -0.97}, {"member": "cell 3, site 109", "note": "Its own metals are GaZn2. A form of it settled lower while its hops were searched.", "r²SCAN": -0.65, "HSE06": -0.68, "DD-PBE0": -1.2, "HISS": -1.47, "HSE06, relaxed": -0.7}, {"member": "cell 4, site 136", "note": "Its own metals are InZn.", "r²SCAN": -1.6, "HSE06": -1.51, "DD-PBE0": -1.97, "HISS": -2.09, "HSE06, relaxed": -1.54}, {"member": "cell 5, site 81", "note": "Its own metals are In2Zn.", "r²SCAN": -1.39, "HSE06": -1.23, "DD-PBE0": -1.69, "HISS": -1.73, "HSE06, relaxed": -1.27}, {"member": "cell 6, site 116", "note": "Its own metals are InZn3.", "r²SCAN": -0.94, "HSE06": -0.79, "DD-PBE0": -1.26, "HISS": -1.33, "HSE06, relaxed": -0.82}, {"member": "cell 7, site 108", "note": "Its own metals are Zn2. A form of it settled lower while its hops were searched.", "r²SCAN": -1.76, "HSE06": -1.66, "DD-PBE0": -2.12, "HISS": -2.11, "HSE06, relaxed": -1.68}, {"member": "cell 8, site 133", "note": "Its own metals are Zn3.", "r²SCAN": -0.67, "HSE06": -0.61, "DD-PBE0": -1.14, "HISS": -1.41, "HSE06, relaxed": -0.64}], "agreement": {"margin": 0.05, "all methods": {"on_each_member's_sign": {"agree": 8, "disagree": 0}, "on_each_pair's_order": {"agree": 19, "disagree": 4, "too_close_to_tell": 5}}, "HSE06 against r²SCAN": {"on_each_member's_sign": {"agree": 8, "disagree": 0}, "on_each_pair's_order": {"agree": 26, "disagree": 0, "too_close_to_tell": 2}, "mean_difference": 0.101, "mean_absolute_difference_as_percent_of_the_mean_size": 9.4, "mean_absolute_difference_in_changes_between_members_as_percent_of_their_mean_size": 15.5}, "DD-PBE0 against r²SCAN": {"on_each_member's_sign": {"agree": 8, "disagree": 0}, "on_each_pair's_order": {"agree": 26, "disagree": 0, "too_close_to_tell": 2}, "mean_difference": -0.375, "mean_absolute_difference_as_percent_of_the_mean_size": 32.5, "mean_absolute_difference_in_changes_between_members_as_percent_of_their_mean_size": 21.9}, "HISS against r²SCAN": {"on_each_member's_sign": {"agree": 8, "disagree": 0}, "on_each_pair's_order": {"agree": 19, "disagree": 4, "too_close_to_tell": 5}, "mean_difference": -0.474, "mean_absolute_difference_as_percent_of_the_mean_size": 41.1, "mean_absolute_difference_in_changes_between_members_as_percent_of_their_mean_size": 48.6}, "HSE06, relaxed against r²SCAN": {"on_each_member's_sign": {"agree": 8, "disagree": 0}, "on_each_pair's_order": {"agree": 26, "disagree": 0, "too_close_to_tell": 2}, "mean_difference": 0.0738, "mean_absolute_difference_as_percent_of_the_mean_size": 7.5, "mean_absolute_difference_in_changes_between_members_as_percent_of_their_mean_size": 14.6}}}, {"quantity": "the barrier of the lowest hop found at charge −1 (Cl moves to another place), in eV", "methods_and_checks": ["Plane-wave PAW DFT in our DFT code, in periodic amorphous cells of about 72 metal atoms that a learned potential quenched and r²SCAN relaxed. r²SCAN found the structures, and the hybrids are single points there. DD-PBE0 has 1/ε∞ of exact exchange, and HISS is a double range-separated hybrid. Each site is an O that was chosen at random, apart from its cell's others. \"HSE06, relaxed\" is no single point, but has each structure converged again in HSE06. At each charge DFT relaxed starting structures about the site. Where a first round of those gave a form of the wanted sort, with an even number of electrons, a learned potential proposed more. The lowest form of that sort was taken, which needn't be the lowest in the cell. Where hops were searched, it then settled, step by step, into any lower minimum that it reaches with its charge kept, either over less than 0.2 eV or, if that minimum is no hop away, by a way no higher than its lowest hop. The film wasn't annealed about it. Only the ion Cl⁻ was searched, between the film's atoms or in the place of an O that it pushes out. The first starts lay within about 3.5 Å of the chosen O, and were followed wherever they relaxed to. A hop moves the defect by over 1.5 Å, or changes which anions are bonded to each other. It keeps its charge all the way, and in r²SCAN has a barrier back of at least 0.15 eV. Ways on which the charge leaves for a band weren't aimed at, and don't count. A move of under 2.5 Å counts only if the ion both loses a metal and gains one. Changing places with an O was hardly searched. A hop may only cross the void that it's in, and leaving that can take several times as much, so the lowest doesn't show how mobile it is. A hop's barrier is r²SCAN's highest saddle over the start, with no zero-point energy or correction for images. Where it has several, those within 0.1 eV of that one were tested too, and some lower ones, as where its prefactor is large. Its rate adds the waiting time over any of them that lengthens the wait by a quarter or more in some method. An untested one may still be the slowest. A rate is along that one way, and counts no time in any minimum but the start. A hop's end may fall further. A single hop may be undone, so these aren't the activation energies of diffusion. A hop is a site's lowest of its sort in r²SCAN, even where the defect would sooner ionise. A site has no value where none of that sort was converged, and may have none where its search suggests a lower one, so those that have one needn't be typical. Nor has it one in a method in which the hop is shallow, with a filled level at its start or a counted saddle over the conduction edge or within 0.3 eV of it. Of a site's hops that end with the same sort of bonds among anions, only the lowest counts, and none does where a lower way was left unjoined. At 14 sites of seven such defects in two compositions, r²SCAN's search was repeated with about twice the starts and paths. Two, of F and Cl in an O's place, found lower starts and hadn't ended. Of the others' 14 lowest barriers, eight stayed within 0.05 eV, and six fell, by 3 to 23%, so a lower hop is often missed. Converged again in cells four times as large, in r²SCAN at the lower cutoff, 13 barriers moved by 0.06 eV (root mean square; 4% of their mean), and one of them by about 20%. Another, which moves 26 atoms, didn't converge there. At the same structures, 94 r²SCAN barriers, none of them O₂'s, differed in VASP by 0.05 eV (root mean square; 4% of their mean), and the oxide ion's by 9%. Against the RPA at the same structures, 131 barriers of F, Cl, N₂ and the oxide ion differed by 8% in r²SCAN, 4% in HSE06, 5% in DD-PBE0 and 14% in HISS (root mean squares, over their mean of 1.3 eV). These defects' prefactors weren't tested, and nor was the harmonic approximation. We know of no measured barrier or rate that is surely this defect's, so these values are unchecked."], "members": [{"member": "cell 1, site 73", "note": "Its own metals are In2Ga.", "r²SCAN": 1.25, "HSE06": 1.16, "DD-PBE0": 1.15, "HISS": 1.07, "HSE06, relaxed": 1.17}, {"member": "cell 2, site 126", "note": "Its own metals are Zn2.", "r²SCAN": 1.06, "HSE06": 1.07, "DD-PBE0": 1.05, "HISS": 1.0, "HSE06, relaxed": 1.07}, {"member": "cell 3, site 109", "note": "Its own metals are GaZn2. It starts from a lower form than the first search's, into which it settled.", "r²SCAN": 1.27, "HSE06": 1.53, "DD-PBE0": 1.62, "HISS": 1.92, "HSE06, relaxed": 1.54}, {"member": "cell 4, site 136", "note": "Its own metals are InGaZn. Its defect led to a lower form of the cell.", "r²SCAN": 2.35, "HSE06": 2.37, "DD-PBE0": 2.4, "HISS": 2.53, "HSE06, relaxed": 2.36}, {"member": "cell 5, site 81", "note": "Its own metals are In2Zn.", "r²SCAN": 0.77, "HSE06": 0.71, "DD-PBE0": 0.72, "HISS": 0.73, "HSE06, relaxed": 0.72}, {"member": "cell 6, site 116", "note": "Its own metals are InZn3.", "r²SCAN": 1.8, "HSE06": 1.74, "DD-PBE0": 1.73, "HISS": 1.73, "HSE06, relaxed": 1.74}, {"member": "cell 7, site 108", "note": "Its own metals are Zn2. It starts from a lower form than the first search's, into which it settled.", "r²SCAN": 1.54, "HSE06": 1.55, "DD-PBE0": 1.55, "HISS": 1.5, "HSE06, relaxed": 1.55}, {"member": "cell 8, site 133", "note": "Its own metals are Zn3.", "r²SCAN": 1.84, "HSE06": 1.99, "DD-PBE0": 2.05, "HISS": 2.34, "HSE06, relaxed": 1.99}], "agreement": {"margin": 0.05, "all methods": {"on_each_member's_sign": {"agree": 8, "disagree": 0}, "on_each_pair's_order": {"agree": 24, "disagree": 2, "too_close_to_tell": 2}}, "HSE06 against r²SCAN": {"on_each_member's_sign": {"agree": 8, "disagree": 0}, "on_each_pair's_order": {"agree": 25, "disagree": 0, "too_close_to_tell": 3}, "mean_difference": 0.03, "mean_absolute_difference_as_percent_of_the_mean_size": 5.6, "mean_absolute_difference_in_changes_between_members_as_percent_of_their_mean_size": 22.2}, "DD-PBE0 against r²SCAN": {"on_each_member's_sign": {"agree": 8, "disagree": 0}, "on_each_pair's_order": {"agree": 25, "disagree": 1, "too_close_to_tell": 2}, "mean_difference": 0.0487, "mean_absolute_difference_as_percent_of_the_mean_size": 7.2, "mean_absolute_difference_in_changes_between_members_as_percent_of_their_mean_size": 28.9}, "HISS against r²SCAN": {"on_each_member's_sign": {"agree": 8, "disagree": 0}, "on_each_pair's_order": {"agree": 24, "disagree": 2, "too_close_to_tell": 2}, "mean_difference": 0.117, "mean_absolute_difference_as_percent_of_the_mean_size": 14.5, "mean_absolute_difference_in_changes_between_members_as_percent_of_their_mean_size": 55.6}, "HSE06, relaxed against r²SCAN": {"on_each_member's_sign": {"agree": 8, "disagree": 0}, "on_each_pair's_order": {"agree": 25, "disagree": 0, "too_close_to_tell": 3}, "mean_difference": 0.0325, "mean_absolute_difference_as_percent_of_the_mean_size": 5.4, "mean_absolute_difference_in_changes_between_members_as_percent_of_their_mean_size": 21.8}}}]}